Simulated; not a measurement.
{"formula": "SrZn3(CO3)4", "space_group": "R32", "property": "orbital make-up of the electronic states", "method": {"name": "r²SCAN, with Löwdin's projections of the states", "program": "our DFT code", "known_error": "In our tests on 61 crystals, our DFT code and VASP agreed within 0.05 eV on a centre and 1 point on a share nine times in ten, but another choice of orbitals often changes a share by 10 to 60% of itself, and typically moves a centre by 0.1 eV, or by 0.3 for an early metal's d and 0.7 for a metal's p."}, "notes": ["Our DFT code projects the states on free atoms' orbitals, made orthogonal by Löwdin's method, and our own script averages over energy, so counts and shares are approximate.", "A shell's centre is the mean energy of the middle 80% of its filled states, over all its element's atoms, and its marks are the means around their 10% and 90% points. Its count includes its share of the bonds, so a formally empty shell has one too.", "What a shell has below the lowest energy that is counted, as in the 2s bands of N, O and F, is left out, so its count can be short.", "In our tests against measurement (in arXiv:1505.05245 and arXiv:2007.11150), r²SCAN put the d states of Zn and Cd 1.6 to 3.2 eV too high.", "Energies are from the valence-band top, and states are counted down to −12 eV, or −17 for Zn 3d. A shell may have gaps between its marks, so its centre is a mean and needn't be a level. Weight in a distant band can pull a mark far out, and the centre too.", "The shares of the highest filled and the lowest empty state are means over any states that are degenerate with them. Those within 0.3 eV can differ, since a flatter band nearby can outweigh that state.", "The rest of the states lies in shells that aren't named, such as most elements' outer s, or in no orbital, as between the atoms. At the lowest empty state it is so large that the named shells are a poor description. Most metals' empty p shells aren't projected on, so their neighbours' counts and shares take in part of that weight.", "The empty d shell of Sr is projected on for the shares, and not for the counts.", "The d shell of Sr is wide enough to take in part of the neighbours' states, so its weight in the filled states can be too high.", "The remaining notes are on the crystal's structure and ground state.", "The gap in r²SCAN is typically 20 to 30% too narrow, by our tests."], "values": {"filled_shells": {"Zn 3d": {"electrons_per_atom": 10.0, "centre_eV": -4.38, "lower_mark_eV": -5.7, "upper_mark_eV": -2.7}, "C 2p": {"electrons_per_atom": 1.4, "centre_eV": -6.56, "lower_mark_eV": -7.6, "upper_mark_eV": -4.3}, "O 2p": {"electrons_per_atom": 4.9, "centre_eV": -3.72, "lower_mark_eV": -8.1, "upper_mark_eV": -0.9}}, "shares_within_0.3_eV_of_the_valence_band_top_percent": {"O 2p": 92, "Zn 3d": 7, "the rest": 1}, "shares_within_0.3_eV_of_the_conduction_band_bottom_percent": {"C 2p": 38, "O 2p": 20, "Sr 4d": 3, "the rest": 38}, "shares_of_the_highest_filled_state_percent": {"O 2p": 91, "Zn 3d": 8, "the rest": 1}, "shares_of_the_lowest_empty_state_percent": {"C 2p": 38, "O 2p": 16, "Sr 4d": 5, "the rest": 41}}, "structure": {"cell": {"a": 9.602, "c": 7.932}, "sites": [["Sr", "3a", 0, 0, 0], ["Zn", "9d", 0.5419, 0, 0], ["C", "3b", 0, 0, 0.5], ["C", "9e", 0.4543, 0, 0.5], ["O", "9e", 0.5895, 0, 0.5], ["O", "9e", 0.8657, 0, 0.5], ["O", "18f", 0.0096, 0.2099, 0.1882]], "relaxed_in": "r²SCAN", "starting_structure": "a calculated one from the Alexandria database"}, "ground_state": {"method": "r²SCAN", "program": "our DFT code", "energy_above_hull_meV_per_atom": 29, "magnetic_order": "none"}, "run_times": {"this_property": ["Our DFT code, r²SCAN single point with density of states, 2 runs (20 atoms, 5×5×5 k-mesh, 10×10×10 k-mesh for the density of states): 24 to 26 s each on 16 vCPUs (AMD EPYC).", "Of these, the runs added for the analysis of the shells (methods run: r²SCAN) used 6.9 vCPU-minutes.", "Of these, the runs added for the analysis of the band edges (methods run: r²SCAN) used 6.4 vCPU-minutes.", "A calculation may also rest on runs that weren't added for it."]}}